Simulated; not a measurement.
{"formula": "Mn2PdCuN", "space_group": "P4/mmm", "property": "magnetic ground state among collinear orders", "method": {"name": "r²SCAN", "program": "dft", "known_error": "On metals of V to Ni other than oxides and halides in our tests, it told rightly whether a magnet has a net moment or is an antiferromagnet in 82 of 96, made strong magnets' net moments 14% too large on average, and gave moments to 13 of 22 that have no magnetic order. Its competing phases and elements may have used any of our builds. Put on one zero, their energies agreed within 0.13 meV per atom in nine of ten, but about one magnetic run in fifty ended in another state."}, "notes": ["The moments are spins alone, and a site's is that within a sphere whose radius is about 0.4 of its atom's shortest bond.", "Plain r²SCAN's moments in the antiferromagnetic metals that we tested were about right where the measured ones are large, but 1 to 2 μB too high where those are about 2 μB or less. Plain r²SCAN also gives moments, small or large, to many metals that have no magnetic order.", "r²SCAN's large moments on Mn made several metals' volumes over 5% too large in our tests."], "caution": "Some of these results are doubtful; see the notes after them.", "structure": {"cell": {"a": 3.983, "c": 3.857}, "sites": [["Mn", "2e", 0, 0.5, 0.5], ["Pd", "1a", 0, 0, 0], ["Cu", "1c", 0.5, 0.5, 0], ["N", "1d", 0.5, 0.5, 0.5]], "relaxed_in": "r²SCAN", "starting_structure": "a calculated one from the Alexandria database"}, "values": {"magnetic_order": "antiferromagnetic", "kind_of_order_is_decided_in_this_method": true, "net_moment_μB_per_formula_unit": 0.0, "site_moments_μB": {"Mn": [3.29, -3.29], "N": [0.1, -0.1, 0.0]}, "list_of_orders": [{"order": "the ground state's order (spins opposed in half of the Mn–Mn pairs at 2.82 Å, none at 3.87 Å and none of the bridged Mn–Mn pairs at 3.99 Å)", "energy_meV_per_magnetic_atom": -77}, {"order": "spins opposed in all of the Mn–Mn pairs at 2.82 Å, none at 3.87 Å and none of the bridged Mn–Mn pairs at 3.99 Å", "energy_meV_per_magnetic_atom": -61}, {"order": "spins opposed in half of the Mn–Mn pairs at 2.82 Å, none at 3.87 Å and all of the bridged Mn–Mn pairs at 3.99 Å", "energy_meV_per_magnetic_atom": -60}, {"order": "parallel spins", "energy_meV_per_magnetic_atom": 0}]}, "ground_state": {"method": "r²SCAN", "program": "dft", "energy_above_hull_meV_per_atom": 76}, "notes_on_the_results": {"notes": ["By their coarse meshes of k-points, the list's energies can be several meV off.", "Spins are opposed in half of the Mn–Mn pairs at 2.82 Å and in none at 3.86 Å. The pairs that N bridges at over 140° are Mn–N–Mn at 3.98 Å (180°), all parallel.", "This is the lowest state found from ten collinear starts. The list's distances and energies, per Mn, are from rougher runs with fewer k-points, on the structure relaxed from parallel spins. With the two compared states relaxed and with the full k-points, this state lies 79 meV per Mn below parallel spins. The list leaves out further states, from −56 up."]}}